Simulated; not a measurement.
{"formula": "Y2Ni17", "space_group": "P6_3/mmc", "property": "electric field gradients and quadrupole couplings", "method": {"name": "r²SCAN", "program": "our DFT code", "known_error": "In our tests on 74 crystals, none a known magnet or with a U, 83 quadrupole couplings lay typically 10% from the measured ones, but small ones can be far off, and in four salts with nearly degenerate d orbitals Fe's Mössbauer splittings were mostly 1.6 to 3 times too large."}, "notes": ["The gradients are for atoms at rest. Vzz is the tensor's principal value of largest size. A coupling is the size of eQVzz/h, for the isotope's tabulated quadrupole moment Q (Stone, IAEA, INDC(NDS)-0833, 2021). A site's number counts its element's sites in the structure's order.", "The gradient at Ni1, Ni2, Ni3 and Ni4 is less sure than the known error says. In our repeats of gradients over 0.3 × 10²¹ V/m² that passed our other checks, our DFT code's and VASP's sizes differed by over a quarter at 17 of 48 sites of Ni and 12 of 44 of Ir, against 4% of all others.", "The gradients are those of the magnetic state, whose order, uneven filling of the orbitals or slight distortion can give a site a gradient or an asymmetry that the structure's symmetry forbids. Where it makes a site's atoms differ, the largest is given. An NQR line leaves out the hyperfine field of that order, which would split it.", "The remaining notes are on the crystal's structure and ground state.", "r²SCAN can give a metal moments that are too large, or that the real one lacks, and can choose the wrong order."], "caution": "Some of these results are doubtful; see the notes after them.", "values": {"sites": {"Y1": {"Vzz_1e21_V_per_m2": 5.0, "asymmetry": 0.0}, "Y2": {"Vzz_1e21_V_per_m2": null}, "Ni1": {"Vzz_1e21_V_per_m2": 0.5, "asymmetry": 0.0, "Vzz_axis": "along c (towards a neighbouring Ni)", "isotope": "61Ni", "quadrupole_coupling_size_MHz": 1.95, "highest_NQR_line_MHz": 0.977}, "Ni2": {"Vzz_1e21_V_per_m2": -0.85, "asymmetry": 0.75, "Vzz_axis": "at right angles to c", "isotope": "61Ni", "quadrupole_coupling_size_MHz": 3.31, "highest_NQR_line_MHz": 1.81}, "Ni3": {"Vzz_1e21_V_per_m2": -2.11, "asymmetry": 0.5, "Vzz_axis": "along c", "isotope": "61Ni", "quadrupole_coupling_size_MHz": 8.25, "highest_NQR_line_MHz": 4.3}, "Ni4": {"Vzz_1e21_V_per_m2": 1.46, "asymmetry": 0.47, "Vzz_axis": "at 71° to its shortest bond (to Ni)", "isotope": "61Ni", "quadrupole_coupling_size_MHz": 5.71, "highest_NQR_line_MHz": 2.96}}}, "structure": {"cell": {"a": 8.227, "c": 7.939}, "sites": [["Y", "2b", 0, 0, 0.25], ["Y", "2c", "1/3", "2/3", 0.25], ["Ni", "4f", "1/3", "2/3", 0.6032], ["Ni", "6g", 0.5, 0, 0], ["Ni", "12j", 0.3735, 0.0456, 0.25], ["Ni", "12k", 0.1659, 0.3318, 0.0204]], "relaxed_in": "r²SCAN", "starting_structure": "a calculated one from the Materials Project"}, "ground_state": {"method": "r²SCAN", "program": "our DFT code", "energy_above_hull_meV_per_atom": 12, "magnetic_order": "ferromagnetic"}, "notes_on_the_results": {"notes": ["In 10²¹ V/m², Vzz comes out as −0.17 (asymmetry 0.00) at Y2. That isn't given as a value, since it changes much with the k-points.", "At Ni1, a coarser mesh of k-points changes the gradient by 17%.", "At Ni2, a coarser mesh of k-points changes the gradient by 12%.", "At Ni4, a coarser mesh of k-points changes the gradient by 8%.", "By Löwdin's projections, Ni2's d orbitals hold 8.82 electrons, and dxy + dx²−y² − (dxz + dyz)/2 − dz² is +0.04, with z along the axis of Vzz; Ni3's d orbitals hold 8.83 electrons, and dxy + dx²−y² − (dxz + dyz)/2 − dz² is +0.04, with z along the axis of Vzz; Ni4's d orbitals hold 8.83 electrons, and dxy + dx²−y² − (dxz + dyz)/2 − dz² is −0.01, with z along the axis of Vzz. These counts move charge from anions to cations, so they compare only between sites with like neighbours, and to about 0.03 electron. A positive imbalance makes Vzz more positive, but uneven p orbitals, which aren't counted, often outweigh it.", "At Y1, a coarser mesh of k-points may change the gradient by up to a quarter, or by 0.04 × 10²¹ V/m² where it is small."]}, "run_times": {"this_property": ["Our DFT code, r²SCAN single point with electric field gradients, 2 runs (38 atoms, spin-polarised): 2.1 min (150 k-points) and 3.2 min (7×7×7 k-mesh) on 16 vCPUs (AMD EPYC).", "Our DFT code, r²SCAN single point (38 atoms, 252 k-points, spin-polarised): 3.6 min on 16 vCPUs (AMD EPYC).", "Together these used 2.4 vCPU-hours."]}}